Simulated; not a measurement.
{"formula": "La4Mg3Fe", "space_group": "P4/mmm", "property": "relaxed structure and formation energy", "method": {"name": "r²SCAN", "program": "dft", "known_error": "On magnetic metals in our tests, it missed measured formation enthalpies by 0.08 eV per atom and volumes by 2% on average. Its competing phases and elements may have used any of our builds. Put on one zero, their energies agreed within 0.13 meV per atom in nine of ten, but about one magnetic run in fifty ended in another state."}, "notes": ["The hull is built from a list of measured and predicted phases of these elements, in the same method. Most of those were relaxed by a learned potential and then loosely by DFT, which in a few left the potential's cell as it was.", "In our tests the cohesive energies of 22 transition metals missed by 0.4 eV per atom on average, and a compound carries its elements' errors in proportion.", "The states at the Fermi level are averaged over about 0.1 eV.", "A label such as La1 counts that element's sites, in the structure's order.", "Our list of phases has no other structure of this formula, so none was compared.", "r²SCAN puts the magnetic metals Cr, Fe and Co too low in energy beside many of their compounds, so one that has been made can seem unstable, most of all where that element is among its competing phases. In our tests, the formation energies of CoSb, Co₂P, Zr₂Co, HfCo₂, FeGe, FeSi and Cr₃Si lay about 0.1 to 0.2 eV per atom above measured ones, but those of Pt's alloys with Cr or Fe (CrPt₃, FePt, FePt₃ and Fe₃Pt) lay about as far below.", "r²SCAN can give a metal moments that are too large, or that the real one lacks, and can choose the wrong order."], "caution": "Some of these results are doubtful; see the notes after them.", "values": {"formation_energy_eV_per_atom": 0.003, "energy_above_hull_meV_per_atom": 100, "cohesive_energy_eV_per_atom": 3.19, "band_gap_eV": 0.0, "states_at_fermi_level_per_eV_per_atom": 0.82, "unenhanced_sommerfeld_coefficient_mJ_per_K2_per_mol_of_atoms": 1.93, "density_g_per_cm3": 4.76, "volume_Å3_per_atom": 29.84, "magnetic_order": "antiferromagnetic", "kind_of_order_is_decided_in_this_method": null, "net_moment_μB_per_formula_unit": 0.0, "dimensions_of_bonding": 3, "is_polar": false, "nearest_neighbours_Å": {"La–Fe": 3.2, "La–Mg": 3.43}, "neighbours": {"La1": "8 Mg (4 at 3.43 and 4 at 3.44 Å) and 4 La at 3.84 Å", "La2": "4 Fe at 3.20 Å, 5 La (1 at 3.40 and 4 at 3.84 Å) and 4 Mg at 3.49 Å", "Mg1": "8 La at 3.43 Å", "Mg2": "8 La (4 at 3.44 and 4 at 3.49 Å)", "Fe": "8 La at 3.20 Å [cube]"}, "shortest_distances_of_other_pairs_Å": {"Mg–Mg": 3.84, "Fe–Fe": 3.84, "Mg–Fe": 3.9}, "lowest_mixture_of_other_formulas": [{"formula": "LaMg", "space_group": "Pm-3m", "share_of_atoms": 0.667, "formation_energy_eV_per_atom": -0.125, "structure_is_from": "the Materials Project"}, {"formula": "La4Mg", "space_group": "I4/mmm", "share_of_atoms": 0.208, "formation_energy_eV_per_atom": -0.065, "structure_is_from": "the Materials Project"}, {"formula": "Fe", "share_of_atoms": 0.125}], "energy_above_that_mixture_meV_per_atom": 100}, "structure": {"cell": {"a": 3.837, "c": 16.215}, "sites": [["La", "2g", 0, 0, 0.1293], ["La", "2g", 0, 0, 0.3953], ["Mg", "1c", 0.5, 0.5, 0], ["Mg", "2h", 0.5, 0.5, 0.2595], ["Fe", "1d", 0.5, 0.5, 0.5]], "relaxed_in": "r²SCAN", "before_relaxation": {"source": "a guess, made by putting other elements into a known structure and scaling its cell", "space_group": "P4/mmm", "cell": {"a": 3.509, "c": 18.446}, "sites": [["La", "2g", 0, 0, 0.1359], ["La", "2g", 0, 0, 0.4116], ["Mg", "1c", 0.5, 0.5, 0], ["Mg", "2h", 0.5, 0.5, 0.2693], ["Fe", "1d", 0.5, 0.5, 0.5]]}}, "notes_on_the_results": {"notes": ["A learned potential took the first steps in at least one of the crystal's relaxations, and DFT finished the one that gave this structure. No distortion of lower symmetry was looked for, except any that an order of spins or orbitals brings, so the crystal may be unstable against one.", "The crystal's relaxation moved far from the starting structure.", "The formation energy is relative to double hcp La, hcp Mg and ferromagnetic bcc Fe.", "In its magnetic order, a distortion strains the crystal by up to 0.2%, which is averaged out in the structure that is given.", "The search for the ground state has two passes, and its times and messages cover both. That descent is used where it ends clearly lower. The competing phases had no such descent, so a magnetic one may have a lower state too, which would raise the crystal against it.", "The filling of the orbitals can lower the symmetry, and so split sites and k-points that would be equivalent. The space group, polarity and names of k-points here are those of the structure with any slight distortion averaged out. To within 0.01 Å, the relaxed atoms themselves have the space group Cmmm."]}, "run_times": {"relaxation_and_ground_state": ["The learned potential PET-OMat, first guess at the structure, which DFT may not use (8 atoms): 13 s on 4 vCPUs (AMD EPYC).", "r²SCAN single point, 9 runs (spin-polarised): from 28 s (8 atoms, 36 k-points) to 4.2 min (16 atoms, 196 k-points) on 4 vCPUs, summing to 14 min.", "r²SCAN single point, 4 runs (16 atoms, spin-polarised): from 21 s (128 k-points, light settings) to 52 s (196 k-points) on 16 vCPUs (AMD EPYC), summing to 2.5 min.", "r²SCAN relaxation (8 atoms, 196 k-points, spin-polarised, 6 steps): 27 s on 16 vCPUs (AMD EPYC).", "r²SCAN single point, 5 runs (8 atoms): from 10 s (196 k-points, light settings) to 1.9 min (392 k-points, spin-polarised) on 4 vCPUs (AMD EPYC), summing to 3.1 min.", "r²SCAN single point, 7 runs (spin-polarised): from 7 s (16 atoms, 100 k-points, light settings) to 52 s (32 atoms, 98 k-points, light settings) on 16 vCPUs (AMD EPYC), summing to 2.5 min.", "r²SCAN relaxation, with its SCF unconverged (8 atoms, 64 k-points, spin-polarised): 89 s on 4 vCPUs (AMD EPYC).", "r²SCAN relaxation (8 atoms, 64 k-points, spin-polarised, 9 steps): 4.5 min on 16 vCPUs (AMD EPYC).", "r²SCAN relaxation, 2 runs (spin-polarised): 55 s (8 atoms, 64 k-points, 3 steps) and 15 min (16 atoms, 196 k-points, 4 steps) on 4 vCPUs.", "r²SCAN search for the lowest filling of the orbitals, 8 runs (spin-polarised): from 63 s (8 atoms, 36 k-points) to 5.6 min (16 atoms, 196 k-points) on 4 vCPUs (Intel Xeon), summing to 21 min.", "r²SCAN relaxation, 5 runs (spin-polarised): from 76 s (8 atoms, 64 k-points, 4 steps) to 8.2 min (16 atoms, 196 k-points, 4 steps) on 4 vCPUs (Intel Xeon), summing to 22 min.", "r²SCAN relaxation, 2 runs (16 atoms, 196 k-points, spin-polarised, 4 steps): 2.0 to 2.5 min each on 16 vCPUs (Intel Xeon).", "r²SCAN single point, 10 runs: from 11 s (8 atoms, 196 k-points, light settings) to 2.1 min (32 atoms, 98 k-points, spin-polarised, light settings) on 4 vCPUs (Intel Xeon), summing to 10 min.", "r²SCAN single point with band energies (16 atoms, 196 k-points, bands at 150 k-points, spin-polarised): 4.1 min on 16 vCPUs (Intel Xeon).", "Together these used 11 vCPU-hours."]}}